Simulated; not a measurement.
{"film": "amorphous In–Ga–Zn oxide (In:Ga:Zn = 1:2:1)", "defect": "one added F", "series": "Added F atoms in amorphous In–Ga–Zn oxide (In:Ga:Zn = 1:2:1), from site to site", "method": "Plane-wave PAW DFT in our DFT code, at the one k-point (¼, ¼, ¼) and at the film's own fixed lattice. r²SCAN found the structures, with the middle of a smooth cutoff at 330 eV in the searches and then at 540 eV. HSE06, DD-PBE0 and HISS are single points at those structures, at 510 eV. DD-PBE0 has 1/ε∞ = 0.287 of exact exchange, by the film's calculated ε∞, and HISS is a double range-separated hybrid. An even number of electrons was relaxed without spin, and then tested for a lower magnetic state in r²SCAN, but not in the hybrids. \"HSE06, relaxed\" is no single point, but has each structure converged again in HSE06. At each charge DFT relaxed starting structures about the site. Where a first round of those gave a form of the wanted sort, with an even number of electrons, a learned potential proposed more. The lowest form of that sort was taken, which needn't be the lowest in the cell. Where hops were searched, it then settled, step by step, into any lower minimum that it reaches with its charge kept, either over less than 0.2 eV or, if that minimum is no hop away, by a way no higher than its lowest hop. The film wasn't annealed about it. Only the ion F⁻ was searched, between the film's atoms or in the place of an O that it pushes out. The first starts lay within about 3.5 Å of the chosen O, and were followed wherever they relaxed to. A formation energy has the Fermi level at the same method's conduction edge, counts F from ½F₂ at rest, and has Kumagai and Oba's correction for a charge's images. The edges are from a 2×2×2 mesh through Γ. Electrons that spread over more than a quarter of the atoms are the band's, and give no value. Atoms' charges and spins, lengths and harmonic wavenumbers are r²SCAN's, the last with all but the defect's own atoms held. A free energy adds the ideal gases, those atoms' modes and an O₂'s spin states, less the chosen O's three modes for each O of the film that those atoms include or replace, and no other change in the film's vibrations or edges. To see whether the glass itself had relaxed, each of r²SCAN's forms was undone and relaxed, which can miss a gain. A form one hop away wasn't, and may include one. It's the end of a hop that was recorded, and others may end lower. In, Ga and Zn count as bonded to O, F or N within 2.65, 2.35 and 2.5 Å, and to Cl within 0.35 more. Two anions are bonded within 2.1 Å, or 2.3 with Cl. A metal's count of O leaves out an added O₂. Its bond to O is broken or made if it passes that length by 0.15 Å on both sides. Coordinates are in Å from the middle of the defect's anions, or from the O that has most of a lone hole, as are a form's distances to the chosen site and to other forms. The film's change leaves out any atom that is added or taken out, with its bonds.", "film's_making": "The film is modelled by 8 cubic, periodic and stoichiometric cells of 171 atoms, with no surface and no hydrogen of their own. A learned potential cooled each from a melt, at 10 K/ps from 1,900 to 700 K, at no pressure. r²SCAN relaxed the cells to zero pressure, though a cube keeps a shear stress of about 1 GPa, and aged them: it put a vacancy (neutral, and +2) or a proton at each O, or a hydride beside each metal atom, relaxed, undid that and relaxed again, and kept any form that was over 0.04 eV lower with no O–O or metal–metal bond. A wider search can still find lower ones. A sputtered or ALD film isn't made so, and its structure may differ.", "known_errors": "At 30 sites of ten such defects in three compositions, r²SCAN's search was repeated with up to twice the starts and other random shakes. Of their 55 forms, 51 kept their energy within 0.05 eV. The other four differed by 0.3 to 0.5 eV (20 to 35% of r²SCAN's mean gap), two each way, so a search can miss a lower form. In cells four times as large, relaxed again in r²SCAN at the lower cutoff and with no new search, 55 formation energies moved by 0.13 eV, and 39 levels by 0.12 (root mean squares; both about 9% of that gap). Those of charged added O, of two holes and of two trapped electrons moved by up to 0.5. At the same structures, 16 r²SCAN levels differed in VASP by 0.04 eV, and 47 formation energies by 0.08 (root mean squares; 3 and 6% of that gap).", "lab_check": "No energy or level of this defect in an amorphous film was compared with a measurement, so those and their trends with composition are unchecked. In crystals, the enthalpies of making ZnF₂ and GaF₃ from their metals' oxides and F₂, with O₂ given off, were compared with measured ones, at 298 K and with r²SCAN's harmonic modes. HSE06's were 2.5% off (0.05 eV for each F; a root mean square), within our bar of 0.2 eV, r²SCAN's and DD-PBE0's 3%, and HISS's 6%. HSE06's gap of amorphous InGaZnO₄ is 21% under measured ones, and DD-PBE0's and HISS's are 8 to 9% over.", "cell": {"atoms": "In18 Ga36 Zn18 O99", "side_Å": 12.93, "film's_density_g/cm³": 5.66}, "site": "cell 8, site 91, an O that was chosen at random, apart from its cell's others", "cell's_gap_eV": {"r²SCAN": 1.71, "HSE06": 2.87, "DD-PBE0": 3.94, "HISS": 3.82, "HSE06, relaxed": 2.92}, "calculated_static_permittivity_in_the_correction": 12.2, "charges": [{"charge": "−1", "starting_structures": "45", "it_is": "a fluoride ion", "its_anions": [{"atom": "F", "its_metals_(and_how_many_O_each_has)": "Ga at 1.89 Å (4 O), Ga at 2.21 Å (4 O)", "Bader_charge_e": -0.79}], "from_the_chosen_site_Å": 3.15, "film's_change": {"furthest_move": "O by 0.50 Å"}, "atoms_within_3.5_Å_xyz": "F 0.00 0.00 0.00; Ga 1.62 0.42 0.88; Ga -1.02 -0.67 -1.84; O 0.52 0.20 -2.45; O 0.73 0.56 2.53; O 2.57 -0.89 -0.13; O -2.11 -1.22 1.45; O -0.85 -2.45 -1.26; Ga 2.13 -0.48 -1.93; Zn -0.92 -2.66 0.80; O -2.66 -0.17 -1.21; O 2.26 2.02 -0.01; O 0.54 -2.36 1.95; Zn -0.05 -1.07 3.24", "its_own_atoms'_wavenumbers_cm⁻¹": [404, 279, 162], "formation_energy_eV": {"r²SCAN": -3.47, "HSE06": -3.47, "DD-PBE0": -3.96, "HISS": -4.02, "HSE06, relaxed": -3.49}, "of_which_the_images'_correction_in_r²SCAN_eV": 0.11, "to_add_for_a_free_energy_eV": {"against": "1 bar of F₂", "100 °C": 0.32, "250 °C": 0.44}}], "note_on_the_runs": "A run of rough relaxations has up to four, with the time of all and the steps of the longest.", "run_times": ["rough r²SCAN relaxations of a search, in our DFT code, 13 runs (171 to 172 atoms): 106 to 1,426 s each on 4 vCPUs (AMD EPYC, Intel Xeon).", "relaxations with a learned potential, and not DFT (172 atoms): 7 s on one shared H100.", "r²SCAN relaxation and single point, in our DFT code, 2 runs (171 to 172 atoms): 171 to 252 s each on 8 vCPUs (AMD EPYC, Intel Xeon).", "single points in HSE06, DD-PBE0, HISS, with the search for lower states, in our DFT code (172 atoms): 54 s on one H100.", "HSE06 relaxation and single point, in our DFT code (172 atoms): 30 s on one H100.", "r²SCAN force constants by finite differences, in our DFT code, 2 runs (171 to 172 atoms): 175 to 267 s each on 8 vCPUs (AMD EPYC).", "the molecule F₂ in each method, with its modes, in our DFT code (2 atoms): 127 s on 8 vCPUs (AMD EPYC).", "rough r²SCAN relaxations of a search, in our DFT code (171 atoms): 32 s on 8 vCPUs (AMD EPYC).", "single points in HSE06, DD-PBE0, HISS, with the search for lower states, in our DFT code (171 atoms): 49 s on one H200.", "HSE06 relaxation and single point, in our DFT code (171 atoms): 24 s on one H200.", "single points in r²SCAN, HSE06, DD-PBE0, HISS, with the search for lower states, in our DFT code (171 atoms): 123 s on one H200.", "single points in HSE06, with the search for lower states, in our DFT code (171 atoms): 39 s on one H200."]}